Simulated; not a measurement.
{"material": "amorphous Al₀.₆Si₀.₄O₁.₇ on SiGe", "family": "amorphous insulators on silicon, germanium and other cubic channels", "design": {"channel": "SiGe", "host": "Al", "guest": "Si", "share": 0.4, "nitrogen": 0}, "what": "one cell of amorphous Al₀.₆Si₀.₄O₁.₇", "formula": "Al26O73Si17", "method": "Quenched from the melt with the learned potential PET-MAD, which also gave the vibrations, and relaxed with its cell in r²SCAN (our DFT code). The gap with vibrations is from one snapshot, so its difference from the gap at rest is noisy. A gap is at Γ. It passes over one filled level for every 20 anions, and up to as many empty ones that are spread over fewer than ten atoms. The optical permittivity is from r²SCAN in VASP.", "check_against_measurements": {"summary": "This method failed its check, against internal photoemission from one group on 12 channels and photoemission from seven groups on silicon. Between channels, a change in the insulator's conduction edge over the channel's valence edge was 0.68 eV off (root mean square), where 0.5 was allowed and predicting no change gives 0.70. A change of insulator was 0.69 eV off for electrons, against 0.64, and 0.87 for holes, against 0.92. Without silica, both were about twice as far off as predicting no change. Against internal photoemission, the conduction edges of insulators other than silica lay 0.5 eV too low on silicon, on average, and 0.5 eV too high on germanium. Barriers for holes were 0.7 eV too high on average, and Al₂O₃'s and HfO₂'s on silicon 0.9 to 2.3 eV too high. Nine of the alloy channels weren't compared, SiGe among them. The channel's gap, which the barrier for electrons subtracts, is unchecked, as are the density, the permittivity and the bonds.", "properties": {}}, "caveats": ["By our own rule, a cell is partly crystallised if its cations' strongest Bragg peak is over half a perfect crystal's. Glassy ones have 0.15 to 0.4 of it, and some lie between.", "The hybrid's gaps of these glasses can miss those of real films by about 2 eV either way. Silica's is 9.9 eV against a measured 8.9 (Afanas'ev and Stesmans, 2000)."], "quench_ps": 13.8, "partly_crystallised": false, "density_g_cm3": 2.517, "optical_permittivity_zz": 2.374, "gap_ev": {"r2scan": 4.791, "hse06": 5.903, "dielectric_dependent_pbe0": 8.409, "dielectric_dependent_pbe0_with_vibrations": 8.088}, "cations": {"Al": {"anions_around": 4.192, "median_bond_angstrom": 1.792}, "Si": {"anions_around": 4.0, "median_bond_angstrom": 1.613}}, "largest_force_left_ev_angstrom": 0.032, "structure_from_learned_potential": {"lattice_angstrom": [[11.629, 0.0, 0.0], [0.0, 11.629, 0.0], [0.0, 0.0, 11.629]], "sites_fractional": [["O", 0.1148, 0.052, 0.1271], ["Al", 0.4734, 0.3662, 0.2246], ["O", 0.4308, 0.2607, 0.9674], ["O", 0.6558, 0.1383, 0.6825], ["Al", 0.0564, 0.2648, 0.93], ["O", 0.8682, 0.007, 0.1023], ["Si", 0.9424, 0.8797, 0.3896], ["Si", 0.1067, 0.6533, 0.7826], ["Si", 0.698, 0.4715, 0.5937], ["O", 0.2873, 0.34, 0.7643], ["O", 0.0211, 0.409, 0.9057], ["Al", 0.3051, 0.5923, 0.9002], ["O", 0.0487, 0.4189, 0.172], ["Si", 0.4576, 0.1701, 0.0682], ["O", 0.894, 0.0919, 0.6144], ["Si", 0.0661, 0.5549, 0.2053], ["Al", 0.2044, 0.9603, 0.3733], ["Al", 0.9093, 0.9413, 0.6501], ["O", 0.6233, 0.9829, 0.2394], ["Si", 0.147, 0.5498, 0.4549], ["O", 0.124, 0.7544, 0.6965], ["O", 0.7183, 0.3362, 0.6335], ["O", 0.5393, 0.0694, 0.0214], ["O", 0.225, 0.5756, 0.7632], ["O", 0.7075, 0.9136, 0.9689], ["Si", 0.3782, 0.8412, 0.998], ["O", 0.6467, 0.0188, 0.5072], ["O", 0.0576, 0.9458, 0.3482], ["Si", 0.8313, 0.8878, 0.0443], ["O", 0.8229, 0.5161, 0.5558], ["O", 0.616, 0.474, 0.4811], ["Si", 0.2943, 0.1327, 0.5387], ["O", 0.9654, 0.8544, 0.5309], ["O", 0.2608, 0.0948, 0.41], ["O", 0.3065, 0.4661, 0.9812], ["O", 0.148, 0.7722, 0.1331], ["O", 0.2431, 0.6323, 0.5174], ["Al", 0.8488, 0.6985, 0.2163], ["Si", 0.2448, 0.0155, 0.1227], ["O", 0.3338, 0.1185, 0.1119], ["O", 0.9476, 0.2012, 0.2521], ["Al", 0.579, 0.592, 0.8174], ["Al", 0.0449, 0.7396, 0.029], ["O", 0.9372, 0.8263, 0.9789], ["Al", 0.9254, 0.323, 0.1512], ["Al", 0.1109, 0.8571, 0.5941], ["Si", 0.718, 0.4174, 0.9247], ["O", 0.4749, 0.8604, 0.1039], ["O", 0.8323, 0.9606, 0.3804], ["O", 0.6127, 0.5052, 0.9328], ["O", 0.9351, 0.3374, 0.4654], ["Al", 0.5472, 0.0343, 0.621], ["O", 0.4546, 0.6386, 0.4396], ["O", 0.1804, 0.1424, 0.6139], ["Al", 0.0537, 0.1172, 0.6866], ["Al", 0.8623, 0.2616, 0.3616], ["O", 0.976, 0.635, 0.1325], ["O", 0.815, 0.4746, 0.8445], ["O", 0.9856, 0.5907, 0.7719], ["O", 0.4048, 0.4818, 0.5886], ["Al", 0.3129, 0.3259, 0.9075], ["Al", 0.4797, 0.8001, 0.7484], ["O", 0.2718, 0.9252, 0.0189], ["Al", 0.6049, 0.959, 0.0929], ["Al", 0.3791, 0.3407, 0.6513], ["O", 0.4256, 0.6069, 0.8035], ["O", 0.3389, 0.2694, 0.5161], ["O", 0.4071, 0.8451, 0.8681], ["O", 0.9563, 0.3851, 0.6864], ["O", 0.3957, 0.7474, 0.6332], ["O", 0.8094, 0.3611, 0.2532], ["Si", 0.4832, 0.5104, 0.4674], ["O", 0.771, 0.5755, 0.2238], ["Al", 0.2219, 0.4019, 0.1005], ["Al", 0.3042, 0.3427, 0.3799], ["O", 0.4053, 0.0725, 0.5976], ["O", 0.9183, 0.7585, 0.33], ["O", 0.8071, 0.8918, 0.7386], ["O", 0.0564, 0.9654, 0.6873], ["O", 0.1986, 0.5597, 0.1457], ["Al", 0.3599, 0.7588, 0.4792], ["O", 0.7776, 0.7995, 0.136], ["Al", 0.9764, 0.1013, 0.1377], ["Al", 0.3348, 0.6061, 0.657], ["O", 0.7542, 0.1728, 0.4136], ["Al", 0.6848, 0.8746, 0.8142], ["O", 0.0423, 0.1753, 0.8179], ["Al", 0.7558, 0.1244, 0.56], ["O", 0.1913, 0.2891, 0.0003], ["O", 0.5646, 0.9254, 0.7229], ["O", 0.3451, 0.7179, 0.243], ["O", 0.3119, 0.3571, 0.2191], ["Si", 0.9467, 0.4605, 0.8039], ["O", 0.4326, 0.8646, 0.4003], ["O", 0.0895, 0.5977, 0.3336], ["Si", 0.6382, 0.2709, 0.7305], ["O", 0.2231, 0.8609, 0.4913], ["O", 0.5116, 0.2315, 0.1812], ["O", 0.0417, 0.5327, 0.5418], ["O", 0.1313, 0.6766, 0.92], ["Si", 0.2574, 0.6915, 0.1442], ["O", 0.7744, 0.4042, 0.0564], ["O", 0.1948, 0.4265, 0.4207], ["Al", 0.4142, 0.855, 0.2564], ["O", 0.4418, 0.4115, 0.3725], ["O", 0.6837, 0.2963, 0.8604], ["Al", 0.6994, 0.0224, 0.3612], ["O", 0.5085, 0.3009, 0.7081], ["O", 0.6092, 0.7401, 0.8144], ["O", 0.3344, 0.7008, 0.0199], ["Si", 0.9398, 0.4389, 0.5581], ["O", 0.5892, 0.4507, 0.193], ["O", 0.6331, 0.541, 0.6905], ["Si", 0.7245, 0.4547, 0.185], ["O", 0.962, 0.2258, 0.0431], ["O", 0.2839, 0.9428, 0.2401]]}, "structure_after_r2scan": {"lattice_angstrom": [[11.327, -0.254, -0.444], [-0.254, 12.121, -0.059], [-0.444, -0.059, 11.298]], "sites_fractional": [["O", 0.121, 0.0574, 0.1298], ["Al", 0.4748, 0.3588, 0.2279], ["O", 0.4457, 0.2761, 0.997], ["O", 0.6743, 0.1716, 0.6616], ["Al", 0.0619, 0.2621, 0.9262], ["O", 0.8663, 0.0094, 0.1272], ["Si", 0.9377, 0.87, 0.3859], ["Si", 0.1043, 0.654, 0.7817], ["Si", 0.6874, 0.5082, 0.5848], ["O", 0.2972, 0.3668, 0.7752], ["O", 0.0411, 0.4015, 0.896], ["Al", 0.3367, 0.5827, 0.9097], ["O", 0.0543, 0.424, 0.1575], ["Si", 0.4697, 0.1733, 0.0844], ["O", 0.9104, 0.0827, 0.6056], ["Si", 0.0675, 0.5548, 0.2049], ["Al", 0.2029, 0.955, 0.3662], ["Al", 0.9172, 0.9402, 0.6486], ["O", 0.5858, 0.9518, 0.2425], ["Si", 0.1267, 0.5094, 0.462], ["O", 0.1214, 0.7537, 0.6972], ["O", 0.6533, 0.378, 0.6082], ["O", 0.5714, 0.0969, 0.0421], ["O", 0.2328, 0.5952, 0.7888], ["O", 0.7065, 0.9217, 0.9764], ["Si", 0.3524, 0.8428, 0.9737], ["O", 0.6619, 0.0168, 0.5189], ["O", 0.0489, 0.9464, 0.3462], ["Si", 0.8308, 0.8922, 0.0639], ["O", 0.8146, 0.5008, 0.5303], ["O", 0.5988, 0.5582, 0.4819], ["Si", 0.3021, 0.1357, 0.5395], ["O", 0.9636, 0.8518, 0.5318], ["O", 0.2532, 0.0867, 0.4125], ["O", 0.3211, 0.4703, 0.0013], ["O", 0.1525, 0.7675, 0.1447], ["O", 0.2007, 0.5874, 0.5571], ["Al", 0.8503, 0.69, 0.2143], ["Si", 0.2465, 0.0092, 0.1135], ["O", 0.3464, 0.0991, 0.0848], ["O", 0.9544, 0.2097, 0.2519], ["Al", 0.599, 0.6126, 0.8197], ["Al", 0.0348, 0.7438, 0.0358], ["O", 0.9367, 0.8432, 0.9975], ["Al", 0.9266, 0.3244, 0.1437], ["Al", 0.1171, 0.8528, 0.5948], ["Si", 0.7379, 0.44, 0.9231], ["O", 0.4659, 0.8764, 0.0642], ["O", 0.8124, 0.9235, 0.3703], ["O", 0.6386, 0.527, 0.9383], ["O", 0.8529, 0.2795, 0.498], ["Al", 0.5641, 0.0482, 0.6252], ["O", 0.3845, 0.6309, 0.4244], ["O", 0.1978, 0.15, 0.6242], ["Al", 0.0686, 0.1089, 0.6852], ["Al", 0.8444, 0.2402, 0.3452], ["O", 0.9729, 0.6321, 0.1301], ["O", 0.8486, 0.5057, 0.8734], ["O", 0.0059, 0.5626, 0.7301], ["O", 0.4075, 0.4846, 0.5929], ["Al", 0.3255, 0.3352, 0.9221], ["Al", 0.4765, 0.8171, 0.7435], ["O", 0.2438, 0.9156, 0.0065], ["Al", 0.595, 0.9638, 0.0814], ["Al", 0.3793, 0.3473, 0.6572], ["O", 0.4433, 0.5939, 0.8058], ["O", 0.3429, 0.2696, 0.515], ["O", 0.3706, 0.8427, 0.8381], ["O", 0.9036, 0.3709, 0.6998], ["O", 0.3978, 0.7359, 0.6303], ["O", 0.8169, 0.36, 0.2606], ["Si", 0.4592, 0.5286, 0.4639], ["O", 0.7731, 0.5684, 0.2265], ["Al", 0.2185, 0.4092, 0.1042], ["Al", 0.311, 0.3399, 0.3772], ["O", 0.4187, 0.0777, 0.5936], ["O", 0.9346, 0.7494, 0.3296], ["O", 0.8171, 0.8989, 0.7439], ["O", 0.0758, 0.9638, 0.6855], ["O", 0.2073, 0.5684, 0.1614], ["Al", 0.363, 0.7678, 0.4769], ["O", 0.7763, 0.7942, 0.1408], ["Al", 0.9821, 0.1081, 0.14], ["Al", 0.3274, 0.5992, 0.6645], ["O", 0.7466, 0.1353, 0.3765], ["Al", 0.6944, 0.8848, 0.8178], ["O", 0.0508, 0.1689, 0.816], ["Al", 0.7757, 0.1376, 0.544], ["O", 0.2013, 0.2926, 0.0041], ["O", 0.5681, 0.942, 0.7321], ["O", 0.378, 0.74, 0.2267], ["O", 0.3131, 0.3503, 0.2178], ["Si", 0.9546, 0.4599, 0.8025], ["O", 0.4513, 0.8661, 0.4148], ["O", 0.066, 0.5728, 0.3443], ["Si", 0.6333, 0.2917, 0.7143], ["O", 0.2244, 0.8494, 0.4834], ["O", 0.5039, 0.2211, 0.2187], ["O", 0.0239, 0.4327, 0.5148], ["O", 0.0833, 0.6796, 0.9165], ["Si", 0.2673, 0.6974, 0.145], ["O", 0.7886, 0.4013, 0.0602], ["O", 0.2016, 0.4202, 0.4018], ["Al", 0.4414, 0.8754, 0.2617], ["O", 0.4517, 0.4166, 0.3783], ["O", 0.7016, 0.3308, 0.8412], ["Al", 0.6869, 0.9954, 0.3663], ["O", 0.4955, 0.2785, 0.7245], ["O", 0.6057, 0.7588, 0.8184], ["O", 0.3208, 0.7044, 0.0067], ["Si", 0.8993, 0.3989, 0.5606], ["O", 0.5925, 0.4329, 0.1821], ["O", 0.6779, 0.577, 0.7027], ["Si", 0.731, 0.4482, 0.1866], ["O", 0.9645, 0.2254, 0.0384], ["O", 0.2953, 0.947, 0.2389]]}, "run_times": ["r²SCAN and HSE06 on the channel's crystal in our DFT code (8 atoms): 40 s on 16 vCPUs (AMD EPYC).", "melt, quench and vibrations of the glass with PET-MAD, 6 runs (116 atoms): 2,317 to 2,415 s each on 4 vCPUs (AMD EPYC).", "r²SCAN relaxation of the glass in our DFT code, 6 runs (116 atoms): 118 to 211 s each on 16 vCPUs (AMD EPYC, Intel Xeon).", "levels of the glass in our DFT code, once with HSE06 and twice with dielectric-dependent PBE0, 6 runs (116 atoms): 167 to 314 s each on 16 vCPUs (AMD EPYC, Intel Xeon).", "melt and quench of the insulator on the channel with PET-MAD, 10 runs (239 atoms): 990 to 1,347 s each on 16 vCPUs (AMD EPYC).", "r²SCAN relaxation of the stack in our DFT code, 10 runs (239 atoms): 164 to 600 s each on 16 vCPUs (AMD EPYC, Intel Xeon)."]}